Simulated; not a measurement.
{"formula": "Tl2MgSnSe4", "space_group": "I-42m", "property": "band gap under pressure", "method": {"name": "r²SCAN+rVV10, from cells of slightly less and more volume with the shape and atoms relaxed, at 0 K", "program": "dft", "known_error": "In our tests of r²SCAN on nine mostly stiff crystals without moments, the gap's dE/d ln V was on average 1.0 eV from the measured one and its dE/dP 7 meV per GPa, though a soft crystal's error per GPa can be many times that."}, "notes": ["The slopes leave out spin–orbit coupling, which can change them.", "The remaining notes are on the crystal's structure and ground state.", "Without spin–orbit coupling, a narrow gap in r²SCAN+rVV10 of a compound of Sb, Te, Hg or Tl can be too wide as well as too narrow.", "With spin–orbit coupling a gap in r²SCAN+rVV10 is usually too narrow, so it needn't be nearer the real one than the gap without."], "structure": {"cell": {"a": 8.075, "c": 6.752}, "sites": [["Tl", "4c", 0, 0.5, 0], ["Mg", "2a", 0, 0, 0], ["Sn", "2b", 0, 0, 0.5], ["Se", "8i", 0.171, 0.171, 0.2573]], "relaxed_in": "r²SCAN+rVV10", "starting_structure": "a calculated one, made by putting other elements into a structure from the Materials Project or the Crystallography Open Database and relaxing it with the learned potential PET-OMat"}, "values": {"gap_slope_with_pressure_meV_per_GPa": -89.3, "gap_slope_with_log_volume_eV": 2.75, "least_direct_gap_slope_with_log_volume_eV": 2.75, "hydrostatic_bulk_modulus_GPa": 30.8}, "ground_state": {"method": "r²SCAN+rVV10", "program": "dft", "energy_above_hull_meV_per_atom": 0, "band_gap_eV": 0.89, "band_gap_with_spin_orbit_eV": 0.68, "magnetic_order": "none"}, "notes_on_the_results": {"notes": ["With 2% less and more volume (steps of 0.02 in ln V), and the shape and atoms relaxed, the pressure changes by +0.65 and −0.58 GPa, which is a bulk modulus of 30.8 GPa. Each 1% of volume changes a by 0.40% and c by 0.20%.", "The r²SCAN+rVV10 gap changes by −57 meV when squeezed and by +53 meV when stretched, so dE/d ln V is 2.75 eV and dE/dP is −89.3 meV per GPa.", "The gap stays direct, so the least direct gap has nearly the same slope."]}, "run_times": {"this_property": ["r²SCAN+rVV10 relaxation in a fixed cell, 5 runs (8 atoms, 192 k-points): from 8 s (1 step) to 20 s (4 steps) on 16 vCPUs (Intel Xeon), summing to 64 s.", "r²SCAN+rVV10 single point with band energies, 3 runs (8 atoms, 5×5×5 k-mesh, bands at 38 k-points): 14 to 22 s each on 4 vCPUs (Intel Xeon), summing to 50 s.", "Together these used 20 vCPU-minutes."]}}